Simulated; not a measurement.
{"material": "ZrMo₂ on 6H-SiC(0001)", "family": "contacts to silicon carbide", "design": {"semiconductor": "6H-SiC", "face": "(0001)", "contact": "ZrMo2"}, "name": "ZrMo₂ on 6H-SiC(0001)", "semiconductor": "6H-SiC", "semiconductor_face": "(0001)", "contact": "ZrMo2", "contact_structure": "relaxed from COD 1522745", "contact_space_group": "Fd-3m", "spin": "none, so any magnetic order is left out", "terminating_element": null, "segregated_element": null, "method": "Periodic cells of alternating semiconductor and contact, each with two interfaces and its own orientation of the contact, which takes the strain. The learned potential PET-MAD chose each cell's endings and arrangement. Our DFT code then relaxed all but the semiconductor's middle in r²SCAN (PAW, 480 eV). A barrier joins r²SCAN's Fermi level to the bulk's HSE06 band edges through the electrostatic potential in that middle, with spin–orbit coupling in the valence edge. It is the named face's, and the interface energy is the mean of that face's and the opposite one's. The interface energy is against the bulk semiconductor and the strained contact, whose strain energy is the learned potential's, at the chemical potentials given, which are in the middle of any range that is left free, and against the pure element for any added atoms. That with no reservoir has each cell at the potentials that favour it least, of those that the two crystals allow. A relaxation has settled once its forces are under 0.12 eV/Å and the next step promises under 0.03 eV, or once they are under 0.35 eV/Å and two steps have gained under 0.03 eV.", "check_against_measurements": {"summary": "This method failed its comparison with measurements on such contacts. Against 8 published barriers of cleanly laid or reacted contacts on bare 6H-SiC, it was 0.39 eV off (root mean square), and 0.18 eV too high on average. Seven more, on oxygen-covered 3C-SiC, were 0.71 eV too low. Over all 15, the difference between two contacts was 0.51 eV off, which is worse than the 0.41 eV of predicting none, and had the right sign in only 12 of 23 pairs that differ by 0.2 eV or more. Most compounds, and interface energies, are unchecked. The calculated gaps are 0.11 to 0.14 eV under the measured ones in Hara's thesis (Kyoto University). So these values are this method's, and aren't known to be a real contact's.", "properties": {}}, "notes": ["on this polar face the barrier is rough, as the potential's slope in the semiconductor's middle is followed in a straight line to the face", "every interface is clean and at 0 K; the search lets the outer 3 to 4 Å of each crystal mix, which for a reactive metal can take up most or all of the contact, as that may be only 11 Å thick", "the search is short and can miss the lowest arrangement, and the barriers have no image lowering or band bending", "the k-mesh is shifted to leave out the zone's centre, so states at a band's very edge aren't sampled; a negative barrier means that the Fermi level lies in the band, and its size is rough", "VASP supplied the band edges' small steps from the k-mesh to the true extrema, and the spin–orbit shift", "the search could add or remove outer atoms, so the element that meets the contact needn't be the one that usually ends this face"], "caution": "Some of these results are doubtful; see the notes after them.", "electron_barrier_eV": 0.79, "hole_barrier_eV": 2.12, "hse06_band_gap_eV": 2.91, "interface_energy_J_per_m2": 0.64, "interface_energy_with_no_reservoir_J_per_m2": 1.22, "values_are": "means over the cells", "cells_without_a_result": 0, "barrier_standard_error_eV": 0.27, "barrier_standard_error_is": "from the 0.27 eV by which such a contact's cells usually scatter", "chemical_potentials_against_the_elements_eV": {"Si": -0.36, "C": -0.36, "Zr": -0.2, "Mo": -0.1}, "cells": [{"contact_face": "(111)", "contact_strains_percent": [-0.8, -0.8], "area_angstrom2": 24.6, "formula": "C27Mo13Si30Zr10", "electron_barrier_eV": 0.79, "hole_barrier_eV": 2.12, "interface_energy_J_per_m2": 0.64, "rough_electron_barrier_at_the_opposite_face_eV": 1.31, "k_mesh": [6, 6, 1], "largest_force_eV_per_angstrom": 0.095, "relaxation_settled": true, "thickest_mixed_layer_angstrom": 2.3, "contact_atoms": 23, "contact_atoms_over_3.6_angstrom_from_the_semiconductors": 15, "structure_from_the_learned_potential": {"lattice_angstrom": [[0.0, 5.329, 0.0], [-4.615, -2.664, 0.0], [-0.885, -0.421, 41.811]], "species": ["Mo", "Mo", "Mo", "Zr", "Mo", "Zr", "Si", "Si", "Zr", "Si", "Zr", "C", "C", "C", "Si", "Si", "Si", "C", "C", "C", "Si", "Si", "Si", "C", "C", "C", "Si", "Si", "Si", "C", "C", "C", "Si", "Si", "Si", "C", "C", "C", "Si", "Si", "Si", "C", "C", "C", "Si", "Si", "Si", "C", "C", "C", "Si", "Si", "Si", "C", "C", "C", "Si", "Si", "Si", "C", "C", "C", "Si", "Si", "Si", "Zr", "Mo", "Zr", "Mo", "Mo", "Mo", "Zr", "Mo", "Zr", "Mo", "Mo", "Mo", "Zr", "Mo", "Zr"], "cartesian_positions_angstrom": [[-2.961, 1.73, -18.206], [-2.966, -0.919, -18.199], [-0.663, 0.41, -18.193], [-0.678, 3.082, -16.593], [-3.684, 3.012, -16.035], [-2.18, 0.397, -15.274], [-4.511, -0.836, -14.302], [-4.531, 1.635, -14.146], [-2.28, 3.041, -13.236], [-0.934, 0.701, -12.374], [-3.523, 0.169, -12.016], [-3.071, -1.726, -10.453], [-1.554, 0.834, -10.427], [-0.015, 3.542, -10.292], [-3.089, 1.85, -9.795], [-1.538, 4.401, -9.754], [-0.025, 1.743, -9.732], [-3.065, 1.785, -7.892], [-0.005, 1.762, -7.855], [-1.545, 4.444, -7.862], [-3.076, 0.004, -7.246], [-4.616, 2.655, -7.233], [-1.54, 2.668, -7.231], [-3.079, 0.003, -5.35], [0.001, -0.003, -5.343], [-1.541, 2.664, -5.342], [0.0, 1.776, -4.72], [-1.54, 4.441, -4.72], [-3.077, 1.775, -4.717], [0.0, 1.776, -2.831], [-1.538, 4.441, -2.831], [-3.077, 1.776, -2.831], [-1.538, 0.888, -2.204], [-3.077, -1.776, -2.204], [0.0, 3.553, -2.204], [-1.538, 0.888, -0.317], [-3.077, -1.776, -0.317], [0.0, 3.553, -0.317], [-3.077, 0.0, 0.314], [0.0, 0.0, 0.314], [-1.538, 2.664, 0.314], [-3.077, 0.0, 2.206], [0.0, 0.0, 2.206], [-1.538, 2.664, 2.206], [-1.538, 0.888, 2.831], [-3.077, -1.776, 2.831], [0.0, 3.553, 2.831], [-1.539, 0.888, 4.725], [-3.077, -1.774, 4.725], [0.002, 3.553, 4.725], [-0.004, 1.776, 5.345], [-1.536, 4.438, 5.345], [-3.075, 1.781, 5.344], [-3.074, 1.785, 7.244], [-0.007, 1.776, 7.245], [-1.533, 4.437, 7.244], [-3.076, 0.002, 7.832], [-4.615, 2.666, 7.865], [-1.538, 2.666, 7.89], [-3.078, 0.001, 9.711], [-4.617, 2.666, 9.777], [-1.54, 2.666, 9.819], [-3.115, 1.73, 10.387], [-4.556, -0.896, 10.389], [-1.562, -0.831, 10.389], [-1.538, 2.665, 12.36], [-4.613, 2.664, 12.338], [-3.074, 0.001, 13.015], [-3.101, 2.663, 14.785], [-0.755, 1.305, 14.782], [-0.755, 4.018, 14.784], [-3.078, -0.003, 16.404], [-1.54, 2.659, 16.993], [-0.002, 5.325, 17.519], [-0.001, 2.658, 19.183], [-2.313, 3.992, 19.182], [-2.315, 1.324, 19.184], [-0.009, 5.324, 20.828], [-3.088, -0.007, 21.412], [-1.549, 2.66, 21.937]]}, "structure_relaxed_in_r2scan": {"lattice_angstrom": [[0.0, 5.329, 0.0], [-4.615, -2.664, 0.0], [-0.916, -0.38, 41.881]], "species": ["Mo", "Mo", "Mo", "Zr", "Mo", "Zr", "Si", "Si", "Zr", "Si", "Zr", "C", "C", "C", "Si", "Si", "Si", "C", "C", "C", "Si", "Si", "Si", "C", "C", "C", "Si", "Si", "Si", "C", "C", "C", "Si", "Si", "Si", "C", "C", "C", "Si", "Si", "Si", "C", "C", "C", "Si", "Si", "Si", "C", "C", "C", "Si", "Si", "Si", "C", "C", "C", "Si", "Si", "Si", "C", "C", "C", "Si", "Si", "Si", "Zr", "Mo", "Zr", "Mo", "Mo", "Mo", "Zr", "Mo", "Zr", "Mo", "Mo", "Mo", "Zr", "Mo", "Zr"], "cartesian_positions_angstrom": [[-2.939, 1.706, -18.259], [-2.945, -0.943, -18.276], [-0.64, 0.386, -18.255], [-0.686, 3.054, -16.655], [-3.743, 3.006, -16.097], [-2.206, 0.38, -15.416], [-4.514, -0.814, -14.329], [-4.552, 1.607, -14.18], [-2.298, 3.048, -13.366], [-0.968, 0.753, -12.385], [-3.533, 0.128, -12.014], [-3.08, -1.728, -10.452], [-1.551, 0.851, -10.428], [-0.012, 3.555, -10.29], [-3.096, 1.851, -9.787], [-1.544, 4.409, -9.767], [-0.033, 1.756, -9.727], [-3.06, 1.79, -7.882], [-0.003, 1.767, -7.851], [-1.539, 4.446, -7.863], [-3.07, 0.007, -7.247], [-4.613, 2.657, -7.234], [-1.537, 2.674, -7.23], [-3.077, 0.004, -5.348], [0.003, -0.002, -5.341], [-1.537, 2.666, -5.338], [0.002, 1.778, -4.72], [-1.538, 4.442, -4.72], [-3.076, 1.776, -4.717], [0.0, 1.776, -2.831], [-1.538, 4.441, -2.831], [-3.077, 1.776, -2.831], [-1.538, 0.888, -2.204], [-3.077, -1.776, -2.204], [0.0, 3.553, -2.204], [-1.538, 0.888, -0.317], [-3.077, -1.776, -0.317], [0.0, 3.553, -0.317], [-3.077, 0.0, 0.314], [0.0, 0.0, 0.314], [-1.538, 2.664, 0.314], [-3.077, 0.0, 2.206], [0.0, 0.0, 2.206], [-1.538, 2.664, 2.206], [-1.538, 0.888, 2.831], [-3.077, -1.776, 2.831], [0.0, 3.553, 2.831], [-1.54, 0.886, 4.722], [-3.078, -1.775, 4.722], [0.002, 3.552, 4.722], [-0.006, 1.776, 5.344], [-1.536, 4.435, 5.344], [-3.074, 1.781, 5.344], [-3.073, 1.783, 7.237], [-0.01, 1.775, 7.237], [-1.534, 4.431, 7.237], [-3.077, -0.002, 7.83], [-4.616, 2.663, 7.855], [-1.539, 2.663, 7.902], [-3.078, -0.003, 9.689], [-4.616, 2.662, 9.754], [-1.54, 2.662, 9.827], [-3.128, 1.716, 10.404], [-4.541, -0.904, 10.404], [-1.565, -0.819, 10.403], [-1.542, 2.662, 12.354], [-4.618, 2.661, 12.388], [-3.08, -0.0, 13.12], [-3.091, 2.661, 14.794], [-0.763, 1.32, 14.793], [-0.763, 4.014, 14.788], [-3.076, -0.001, 16.424], [-1.533, 2.668, 17.004], [0.004, 5.33, 17.534], [0.004, 2.664, 19.193], [-2.306, 3.995, 19.19], [-2.305, 1.334, 19.2], [0.002, 5.332, 20.854], [-3.071, 0.006, 21.404], [-1.538, 2.673, 21.955]]}}], "notes_on_the_results": {"notes": ["in its cell the two crystals have mixed, so the interface isn't abrupt: the barrier there is that of the mixed layer found, and not of the contact's own crystal and face, and the interface energy includes the heat of that reaction, as far as this thin cell and short search let it go", "the search could add or remove atoms at the chemical potentials given, as if from a reservoir, and the interface energy includes what that gained; had the two crystals been their only source, with pure elements left over, the same cells would give 1.22 J/m², or less if those elements reacted in turn"]}, "run_times": ["structure search with the learned potential PET-MAD (80 atoms): 388 s on 16 vCPUs (AMD EPYC).", "r²SCAN relaxation in our DFT code (80 atoms): 306 s on 16 vCPUs (Intel Xeon).", "r²SCAN single point in our DFT code (80 atoms): 160 s on 16 vCPUs (AMD EPYC)."]}